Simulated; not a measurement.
{"formula": "La4SbAs2P", "space_group": "P2/m", "property": "band gap", "method": {"name": "HSE06, without phonons or spin–orbit coupling, but for the values that name the coupling", "program": "dft", "known_error": "In our tests HSE06 closed several narrow gaps, of up to 0.3 eV, and an optical one of 0.75 eV. A zero can also be false where the real crystal has a lower symmetry."}, "caution": "The crystal's structure or ground state is in some doubt; see the notes after the results.", "structure": {"cell": {"a": 7.636, "b": 4.404, "c": 7.649, "beta": 109.43}, "sites": [["La", "2m", 0.2511, 0, 0.7418], ["La", "2n", 0.2577, 0.5, 0.2615], ["Sb", "1a", 0, 0, 0], ["As", "1e", 0.5, 0.5, 0], ["As", "1g", 0.5, 0, 0.5], ["P", "1f", 0, 0.5, 0.5]], "relaxed_in": "r²SCAN+rVV10", "starting_structure": "a calculated one from the Alexandria database"}, "values": {"band_gap_eV": 0.0, "band_gap_with_spin_orbit_eV": 0.0}, "ground_state": {"method": "r²SCAN+rVV10", "program": "dft", "energy_above_hull_meV_per_atom": 34, "band_gap_eV": 0.0, "band_gap_with_spin_orbit_eV": 0.0, "magnetic_order": "none"}, "notes_on_the_results": {"notes": ["The valence and conduction bands overlap, by at least 0.14 eV.", "When HSE06 is made self-consistent with spin–orbit coupling, any gap is still under 0.05 eV.", "The remaining notes are on the crystal's structure and ground state.", "The ground state's bands, in r²SCAN+rVV10, touch or overlap only slightly, and that functional can close a real gap."]}, "run_times": {"this_property": ["HSE06 single point with band energies (8 atoms, 54 k-points, bands at 3 k-points): 25 s on 16 vCPUs (AMD EPYC).", "HSE06+SOC single point with band energies (8 atoms, 54 k-points, bands at 1 k-point): 2.8 min on 16 vCPUs (AMD EPYC).", "Together these used 51 vCPU-minutes."]}}